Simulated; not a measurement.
{"formula": "Fe2Mo3O8", "space_group": "Cmc2_1", "property": "band gap", "method": {"name": "HSE06, without phonons or spin–orbit coupling", "program": "dft", "known_error": "In our tests on 44 magnetic insulators of 3d metals, HSE06 missed the measured gap, mostly an edge of absorption, by 0.7 eV on average, and was usually too wide."}, "notes": ["Those differ slightly, which adds to the error of any difference between the runs, and can by itself fail a check.", "HSE06's band edges were sought on its k-mesh, at points where the ground state's bands lie at or near their edges, and where its own levels pointed to a narrower gap. So a place that symmetry doesn't fix is usually taken from those bands, and is only rough.", "Coordinates of k are in the reciprocal axes of the conventional cell.", "The remaining notes are on the crystal's structure and ground state.", "r²SCAN+U can choose the wrong magnetic order, or give one to a crystal that really has none.", "With a U, an order of the d orbitals can distort a crystal far more than it really does.", "A U works against bonds between atoms of Mo or W, and favours moments in their place: in our tests with r²SCAN, it removed the pairs of MoO₂'s measured structure, and took the real La₂Mo₂O₇ from 9 to 67 meV per atom above the hull. This crystal has such bonds, so its energy above the hull is probably too high."], "caution": "The crystal's structure or ground state is in some doubt; see the notes after the results.", "values": {"band_gap_eV": 1.95, "gap_type": "indirect", "valence_top_at": "near k = (0.27, 0, 0)", "conduction_bottom_at": "zone-boundary point k = (0.5, 0.5, 0.5)", "least_direct_gap_eV": 1.98, "least_direct_gap_at": "near k = (0.22, 0, 0)", "sizes_of_the_largest_moments_within_atomic_spheres_μB": {"Fe": 3.46}}, "measured": ["The measured optical gap is 1 eV, taken as a direct gap, at room temperature, from a Tauc plot of absorption, on a single crystal, taken here to be of the form with space group P6_3mc (Park et al., arXiv:2203.02402, 2022).", "A measured optical gap includes the effect of vibrations, which usually narrow it, by as much as 1 eV in the widest gaps. The exciton's binding lowers it too, and only some calculations include that. It can lie above a calculated one where the gap is indirect or forbidden, or where it is read from a Tauc plot, which depends on the kind of transition that is assumed.", "Measured on Fe2Mo3O8 (polar hexagonal A2Mo3O8 (kamiokite type), P63mc): band gap 1.0 eV (single crystal, optical transmittance).", "Measured on Fe2Mo3O8 (P63mc): band gap 1.08 eV (300 K, ellipsometry).", "Measured on Fe2Mo3O8 (P63mc): optical gap 1.0 eV (taken as a direct gap, at room temperature, from a Tauc plot of absorption, on a single crystal).", "Measured on Fe2Mo3O8 (hexagonal polar, P63mc): ordered moment 4.61 μB (for Fe, 1.7 K, neutron powder diffraction).", "Measured on Fe2Mo3O8 (P63mc): ordered moment 4.6 μB (for Fe, 4.2 K, neutron powder diffraction)."], "structure": {"cell": {"a": 5.778, "b": 10.014, "c": 10.13}, "sites": [["Fe", "4a", 0, 0.1684, 0], ["Fe", "4a", 0, 0.1685, 0.4403], ["Mo", "4a", 0, 0.3548, 0.7371], ["Mo", "8b", 0.2182, 0.4275, 0.2373], ["O", "4a", 0, 0.0152, 0.8528], ["O", "4a", 0, 0.1654, 0.6345], ["O", "4a", 0, 0.3333, 0.1218], ["O", "4a", 0, 0.4996, 0.3775], ["O", "8b", 0.2342, 0.2449, 0.8471], ["O", "8b", 0.2496, 0.0826, 0.1229]], "relaxed_in": "r²SCAN+U (U = 2.5 eV on Fe and 2.7 eV on Mo)", "starting_structure": "a measured one from the Crystallography Open Database"}, "ground_state": {"method": "r²SCAN+U", "program": "dft", "energy_above_hull_meV_per_atom": 94, "band_gap_eV": 1.56, "magnetic_order": "antiferromagnetic"}, "notes_on_the_results": {"notes": ["The remaining notes are on the crystal's structure and ground state.", "The crystal's structure is within 0.1 Å of space group P6_3mc.", "The crystal's relaxation began in space group P6_3mc with 26 atoms in the primitive cell, and didn't keep that symmetry.", "Started from a learned potential's guess instead, DFT relaxes the crystal into another form, with space group Cmc2_1 and 12.08 Å³ per atom, which is 5 meV per atom lower, and which the energy above the hull doesn't count."]}, "run_times": {"this_property": ["HSE06 single point with band energies (26 atoms, 24 k-points, bands at 5 k-points, spin-polarised): 2.5 min on 16 vCPUs (AMD EPYC).", "PBEsol+U single point, 2 runs (26 atoms, 12 k-points, spin-polarised): 18 to 30 s each on 4 vCPUs (AMD EPYC).", "PBEsol+U search for the lowest filling of the orbitals (26 atoms, 12 k-points, spin-polarised, light settings): 3.0 min on 4 vCPUs (AMD EPYC).", "HSE06 single point with band energies (26 atoms, 24 k-points, bands at 5 k-points, spin-polarised): 9.1 min on 16 vCPUs (AMD EPYC).", "Together these used 3.3 vCPU-hours."]}}